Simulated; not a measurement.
{"material": "amorphous H₄₀C₃₅Si₂₅ at 1.999 g/cm³", "family": "covalent amorphous films", "design": {"base": "C", "second": "Si", "second_percent": 25, "third": "H", "third_percent": 40, "fourth": null, "fourth_percent": 0, "packing": 89}, "nominal_atomic_percent": {"C": 35.0, "H": 40.0, "Si": 25.0}, "method": "One cell of this glass, which learned potentials quenched from the melt and DFT then relaxed. One cell's values scatter about the glass's. Springs hindered gas molecules from forming while it was hot, and where there is Si they also hinder any O from bonding to C or H. The density is an input. So fast a quench leaves far more dangling bonds than a real film has, and the composition may really crystallise or unmix. VASP then calculated the cells in r²SCAN+rVV10 at one k-point, without spin. A cell counts as relaxed if no force is over 0.15 eV/Å. A learned potential proposes how the ions follow a strain or a field, and directions in which it slides are pinned. That can leave one cell's modulus a fifth too high. The moduli are Voigt's averages, an upper bound. Neighbours are counted within 0.4 Å of the sum of their covalent radii but not across four-membered rings, and their means are over the atoms other than hydrogen. The mean bond length averages each kind of bond's median, and leaves out bonds to hydrogen. The formation energy is from the elements' crystals and molecules, whose runs had their own cutoff and k-meshes, with no correction. The electrons' responses are plain r²SCAN's. The spectrum is of independent electrons on a finer mesh, with the empty bands raised by HSE06's shift. The index is at 633 nm, from ε∞ in a finite field, with that spectrum's dispersion. A defect's absorption can pull a cell's index below √ε∞.", "check_against_measurements": {"summary": "Against measurements on deposited films, at their measured densities, this method's mean error, and its root-mean-square error in a change, were: Young's modulus 15% high and 31% (9 cases, and 4 with no value); index 31% high and 76% (10 cases, and 7 with no value); dielectric constant κ 4% low and 23% (13 cases, and 1 with no value). Over amorphous materials of all sorts, they were 1% high and 2% for 50 bond lengths, and 1% high and 13% for 53 coordination numbers. The index did no better than predicting no change. No formation energy or thermal conductivity was compared.", "properties": {"Young's modulus": {"bar": "missed, with an error in a change of 31%, against a bar of 22% and 143% for predicting no change", "least_change_taken_as_resolved": "37%"}, "dielectric constant κ": {"bar": "missed, with an error in a change of 23%, against a bar of 15% and 40% for predicting no change", "least_change_taken_as_resolved": "27%"}, "mean bond length": {"bar": "missed, with an error in a change of 2.7% among films, against a bar of 2% and 22% for predicting no change", "least_change_taken_as_resolved": "4%"}, "mean coordination number": {"bar": "missed, with an error in a change of 13% (15% among films), against a bar of 10% and 69% for predicting no change", "least_change_taken_as_resolved": "17%"}}, "failed": {"refractive index": "an error in a change of 76%, against a bar of 3.5% and 18% for predicting no change"}}, "atoms_in_the_cell": {"C": 49, "H": 56, "Si": 35}, "density_g_per_cm3": 1.999, "youngs_modulus_gpa": 128.272, "mean_coordination": 3.976, "mean_bond_length_angstrom": 1.893, "formation_energy_ev_per_atom": -0.069, "pressure_gpa": -3.151, "bulk_modulus_gpa": 69.379, "shear_modulus_gpa": 53.812, "failures": [], "structure_from_the_learned_potential": {"cubic_cell_side_angstrom": 11.058, "positions_angstrom": {"C": [[8.205, 9.307, 3.161], [5.244, 7.704, 1.724], [6.182, 7.21, 9.617], [2.335, 5.139, 2.399], [1.631, 2.53, 4.047], [4.068, 10.576, 0.563], [6.985, 9.779, 0.298], [2.288, 8.159, 1.469], [9.247, 7.292, 6.217], [3.238, 8.038, 4.218], [9.757, 3.966, 10.293], [5.911, 1.426, 10.081], [0.391, 6.364, 0.338], [1.318, 0.435, 6.001], [3.062, 6.295, 6.817], [8.81, 0.873, 9.612], [10.394, 4.862, 2.726], [8.199, 1.245, 1.393], [7.683, 0.97, 4.565], [8.295, 1.45, 8.23], [9.703, 10.172, 5.731], [9.874, 9.932, 0.466], [3.185, 2.411, 3.966], [5.268, 10.374, 3.2], [0.24, 6.004, 8.268], [8.752, 7.173, 1.291], [5.919, 6.466, 4.397], [8.336, 9.118, 8.644], [3.753, 5.322, 2.959], [10.237, 2.353, 5.675], [5.503, 1.171, 7.001], [0.022, 1.63, 0.636], [0.069, 9.672, 8.536], [6.774, 9.489, 5.896], [0.447, 5.314, 5.259], [5.257, 9.889, 8.811], [10.491, 0.196, 3.345], [11.039, 7.998, 3.483], [3.802, 9.829, 6.26], [2.427, 10.543, 3.279], [1.989, 3.41, 6.994], [2.874, 0.859, 8.772], [3.783, 2.099, 2.574], [0.007, 2.056, 8.571], [1.817, 3.91, 9.974], [1.003, 8.29, 6.33], [9.185, 4.585, 3.671], [9.059, 4.354, 6.997], [6.063, 3.833, 8.289]], "H": [[3.465, 6.339, 7.833], [3.854, 4.866, 3.943], [0.003, 1.0, 8.282], [2.099, 0.309, 9.329], [8.217, 0.615, 7.519], [7.564, 0.998, 2.236], [6.806, 6.565, 10.234], [9.352, 4.246, 0.208], [7.967, 6.678, 1.868], [8.585, 3.747, 3.312], [10.818, 9.395, 0.62], [8.506, 5.438, 3.731], [1.92, 3.467, 10.966], [6.288, 8.517, 5.736], [5.66, 6.391, 5.455], [6.782, 7.119, 4.32], [7.975, 4.311, 6.861], [8.282, 2.337, 1.381], [6.245, 5.475, 4.075], [6.25, 7.276, 1.701], [8.471, 6.8, 5.612], [7.931, 8.282, 3.444], [3.116, 8.668, 10.066], [2.367, 4.247, 1.75], [10.294, 4.249, 1.828], [3.161, 6.061, 0.036], [4.493, 1.559, 7.191], [4.749, 7.237, 0.876], [3.027, 3.435, 6.635], [0.946, 1.103, 0.393], [8.719, 6.74, 0.288], [5.15, 7.093, 9.948], [7.401, 1.787, 3.905], [4.485, 4.797, 2.337], [2.088, 7.896, 8.809], [6.731, 4.453, 8.886], [8.655, 6.316, 8.793], [4.814, 2.459, 2.515], [1.538, 10.222, 10.895], [7.317, 1.249, 5.549], [3.229, 2.608, 1.784], [3.665, 3.296, 4.376], [0.281, 7.328, 10.884], [2.697, 4.541, 9.838], [3.792, 5.728, 6.232], [5.057, 3.968, 8.696], [6.051, 4.228, 7.271], [4.503, 9.094, 8.796], [0.278, 2.497, 1.245], [8.973, 4.243, 9.586], [5.602, 2.29, 10.681], [8.743, 8.12, 8.868], [5.747, 1.598, 6.031], [0.947, 10.054, 9.064], [3.532, 1.618, 4.65], [6.239, 6.834, 8.592]], "Si": [[1.029, 2.282, 5.814], [9.927, 9.526, 3.872], [10.149, 2.128, 10.162], [10.953, 7.2, 5.224], [3.829, 0.264, 2.265], [2.112, 6.451, 1.029], [0.772, 7.861, 8.16], [6.709, 9.008, 9.613], [7.416, 0.575, 10.894], [2.746, 0.056, 7.013], [5.466, 10.32, 7.002], [9.631, 2.585, 7.445], [1.831, 8.658, 3.074], [5.451, 9.543, 1.409], [1.771, 2.59, 8.639], [6.921, 10.345, 4.134], [10.439, 6.639, 1.973], [1.174, 0.639, 3.9], [4.503, 0.218, 9.874], [3.833, 9.802, 4.317], [2.81, 8.011, 6.007], [0.259, 5.072, 9.997], [9.91, 4.189, 5.345], [6.489, 2.012, 8.383], [4.467, 7.004, 3.3], [1.433, 5.243, 6.869], [9.51, 0.827, 4.854], [2.683, 9.358, 0.242], [8.431, 9.035, 1.26], [8.484, 9.064, 6.671], [9.522, 6.018, 7.634], [0.242, 10.017, 6.622], [9.949, 0.478, 1.535], [1.01, 4.47, 3.58], [9.594, 10.184, 9.568]]}}, "structure_relaxed_by_dft": {"cubic_cell_side_angstrom": 11.058, "positions_angstrom": {"C": [[8.21, 9.298, 3.173], [5.265, 7.693, 1.711], [6.173, 7.208, 9.607], [2.328, 5.159, 2.372], [1.637, 2.539, 4.06], [4.074, 10.602, 0.568], [6.985, 9.782, 0.313], [2.3, 8.194, 1.43], [9.257, 7.299, 6.237], [3.235, 7.997, 4.198], [9.742, 3.968, 10.277], [5.928, 1.429, 10.065], [0.383, 6.363, 0.332], [1.346, 0.448, 5.983], [3.081, 6.284, 6.811], [8.82, 0.866, 9.611], [10.394, 4.865, 2.727], [8.195, 1.238, 1.419], [7.681, 0.965, 4.592], [8.306, 1.428, 8.213], [9.723, 10.174, 5.738], [9.882, 9.931, 0.478], [3.194, 2.404, 4.015], [5.267, 10.356, 3.205], [0.259, 6.002, 8.274], [8.754, 7.165, 1.295], [5.928, 6.444, 4.382], [8.338, 9.124, 8.661], [3.771, 5.293, 2.899], [10.232, 2.364, 5.659], [5.476, 1.15, 6.982], [0.015, 1.659, 0.651], [0.088, 9.651, 8.547], [6.786, 9.481, 5.904], [0.454, 5.319, 5.254], [5.26, 9.891, 8.825], [10.496, 0.192, 3.35], [11.052, 7.988, 3.47], [3.791, 9.78, 6.26], [2.429, 10.521, 3.283], [1.992, 3.418, 7.005], [2.875, 0.861, 8.772], [3.791, 2.106, 2.617], [0.009, 2.059, 8.562], [1.808, 3.901, 9.994], [1.022, 8.282, 6.321], [9.17, 4.625, 3.669], [9.076, 4.369, 7.004], [6.038, 3.819, 8.25]], "H": [[3.48, 6.315, 7.833], [3.895, 4.805, 3.87], [11.054, 0.998, 8.275], [2.098, 0.288, 9.312], [8.249, 0.59, 7.495], [7.56, 0.969, 2.26], [6.782, 6.535, 10.216], [9.315, 4.247, 0.189], [7.972, 6.666, 1.878], [8.54, 3.805, 3.303], [10.825, 9.39, 0.652], [8.516, 5.504, 3.728], [1.889, 3.448, 10.989], [6.302, 8.504, 5.74], [5.665, 6.35, 5.442], [6.794, 7.103, 4.317], [7.989, 4.321, 6.867], [8.284, 2.335, 1.421], [6.255, 5.453, 4.041], [6.287, 7.293, 1.689], [8.469, 6.799, 5.646], [7.939, 8.27, 3.464], [2.966, 8.88, 9.99], [2.299, 4.266, 1.717], [10.277, 4.263, 1.819], [3.166, 6.083, 0.009], [4.478, 1.556, 7.225], [4.766, 7.223, 0.861], [3.028, 3.442, 6.628], [0.96, 1.148, 0.43], [8.732, 6.722, 0.291], [5.129, 7.096, 9.914], [7.38, 1.806, 3.962], [4.486, 4.791, 2.231], [2.127, 7.884, 8.801], [6.684, 4.463, 8.854], [8.685, 6.345, 8.83], [4.823, 2.477, 2.546], [1.496, 10.384, 11.003], [7.333, 1.2, 5.598], [3.217, 2.617, 1.836], [3.682, 3.276, 4.456], [0.27, 7.324, 10.863], [2.695, 4.534, 9.874], [3.797, 5.7, 6.219], [5.021, 3.918, 8.654], [6.013, 4.216, 7.229], [4.504, 9.092, 8.806], [0.238, 2.543, 1.258], [8.97, 4.233, 9.546], [5.62, 2.305, 10.655], [8.742, 8.123, 8.889], [5.684, 1.588, 6.003], [0.98, 10.004, 9.084], [3.509, 1.586, 4.696], [6.243, 6.865, 8.565]], "Si": [[1.022, 2.288, 5.83], [9.939, 9.517, 3.876], [10.149, 2.131, 10.16], [10.957, 7.2, 5.222], [3.838, 0.266, 2.287], [2.111, 6.487, 0.998], [0.805, 7.85, 8.153], [6.708, 9.01, 9.635], [7.42, 0.572, 10.909], [2.778, 0.066, 6.999], [5.452, 10.29, 6.999], [9.641, 2.591, 7.433], [1.845, 8.642, 3.053], [5.442, 9.536, 1.405], [1.785, 2.583, 8.654], [6.923, 10.337, 4.142], [10.45, 6.651, 1.979], [1.184, 0.618, 3.921], [4.498, 0.229, 9.88], [3.827, 9.759, 4.306], [2.833, 7.996, 5.996], [0.253, 5.069, 9.999], [9.908, 4.205, 5.337], [6.492, 1.998, 8.357], [4.476, 6.977, 3.275], [1.441, 5.246, 6.865], [9.515, 0.827, 4.852], [2.627, 9.457, 0.253], [8.432, 9.03, 1.271], [8.497, 9.068, 6.689], [9.536, 6.029, 7.653], [0.265, 10.005, 6.625], [9.96, 0.481, 1.546], [1.021, 4.475, 3.579], [9.613, 10.177, 9.587]]}}, "run_times": ["melt and quenches on learned NEPs in LAMMPS, and an anneal on PET-MAD-S 1.6, 6 runs (140 atoms): 6,398 to 6,621 s each on 4 vCPUs (AMD EPYC).", "r²SCAN+rVV10 relaxation in VASP, 5 runs (140 atoms): 347 to 791 s each on 16 vCPUs (AMD EPYC, Intel Xeon).", "r²SCAN response to a field in VASP, 4 runs (140 atoms): 634 to 2,585 s each on 16 vCPUs (AMD EPYC, Intel Xeon).", "r²SCAN+rVV10 force constants in VASP, 4 runs (140 atoms): 677 to 1,397 s each on 16 vCPUs (AMD EPYC, Intel Xeon).", "r²SCAN+rVV10 elastic constants in VASP, 5 runs (140 atoms): 937 to 1,508 s each on 16 vCPUs (AMD EPYC).", "HSE06 levels in VASP, 4 runs (140 atoms): 94 to 544 s each on 16 vCPUs (AMD EPYC).", "r²SCAN optical spectrum in VASP, 4 runs (140 atoms): 329 to 604 s each on 16 vCPUs (AMD EPYC, Intel Xeon)."]}